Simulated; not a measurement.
{"formula": "Ta2Cr3Mn", "space_group": "R-3m", "property": "magnetocrystalline anisotropy and orbital moments", "method": {"name": "r²SCAN with spin–orbit coupling, by second variation with a local stand-in for r²SCAN's exchange–correlation kernel in the spins' response", "program": "dft", "known_error": "On 20 ferromagnetic metals in our tests, given their measured structures and orders, it had the measured easy direction for 15 and the anisotropy constant within a factor of two for 10, but another order can reverse its sign."}, "notes": ["Orbital moments are means over a site's atoms, within atomic spheres, in second variation, and positive where parallel to the atom's spin.", "With so heavy an element, second variation can be a third off a self-consistent result.", "The finest k-mesh has 2,048 points, with 98 empty bands and a smearing of 0.1 eV.", "The anisotropy is for 0 K, and includes the dipolar energy. We haven't tested the orbital moments against measurements.", "The remaining notes are on the crystal's structure and ground state.", "r²SCAN puts the magnetic metals Cr, Fe and Co too low in energy beside many of their compounds, so one that has been made can seem unstable, most of all where that element is among its competing phases.", "r²SCAN can give a metal moments that are too large, or that the real one lacks, and can choose the wrong order."], "values": {"anisotropy_constant_MJ_per_m3": -7.08, "anisotropy_energy_meV_per_magnetic_atom": -3.6, "easy_plane_at_right_angles_to": "[−0.12 −0.25 1]", "direction_is_clear_of_the_k_point_error": true, "orbital_moments_μB": {"spins along [−0.12 −0.25 1]": {"Cr": 0.006, "Mn": -0.012}, "spins along [0.50 1 0.03]": {"Cr": 0.005, "Mn": -0.031}}}, "structure": {"cell": {"a": 4.815, "c": 12.255}, "sites": [["Ta", "6c", 0, 0, 0.3758], ["Cr", "9d", 0.5, 0, 0.5], ["Mn", "3a", 0, 0, 0]], "relaxed_in": "r²SCAN", "starting_structure": "a calculated one from the Alexandria database"}, "ground_state": {"method": "r²SCAN", "program": "dft", "energy_above_hull_meV_per_atom": 90, "magnetic_order": "antiferromagnetic"}, "notes_on_the_results": {"notes": ["In the calculated order, spins are opposed in 2/3 of the Mn–Mn pairs at 4.82 Å and in 1/3 at 4.94 Å. The real crystal's pattern can be another.", "Spin–orbit coupling is added to the collinear state by second variation. In r²SCAN the spin moments within atomic spheres are Ta ±0.04; Cr ±0.05 and 0.00; Mn ±2.31 μB.", "The spins lie in the plane at right angles to [−0.12 −0.25 1]. Along [−0.12 −0.25 1] they cost 3.62 meV per magnetic atom more, so K = −7.08 MJ/m³, to within about 0.07 from the k-points and their smearing. Within the plane, [0.50 1 0.03] is easier than a by 0.55 meV per magnetic atom. The order has less symmetry than the crystal, and this is for the domain whose spins are reversed by the shortest step along [110] and kept by that along a.", "In meV per magnetic atom, the energy along [0.50 1 0.03] less that along [−0.12 −0.25 1] is made of −3.63 from spin–orbit coupling in second variation and +0.01 from the dipolar fields of every atom's moment (without a sample's shape). Half the change in each element's spin–orbit energy is Ta −3.11, Cr +0.20, Mn −0.78. That splits what two elements cause together equally between them, and would add up to the first part if second order were exact."]}, "run_times": {"this_property": ["r²SCAN single point with force-theorem magnetic anisotropy, 2 runs (12 atoms, 256 k-points, spin-polarised): 61 s and 3.1 min (2,048-point k-mesh for the non-self-consistent bands) on 16 vCPUs (AMD EPYC).", "pymatgen, Ewald sums of magnetic dipoles: 1 s on 4 vCPUs (Intel Xeon).", "Together these used 66 vCPU-minutes."]}}